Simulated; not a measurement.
{"formula": "Sr5Al9", "space_group": "R-3m", "property": "surface energy and work function", "of": {"face": "(0 1 -1 2)", "termination": "Sr, with Al at 0.46 Å and Sr at 0.97 Å beneath it as cut"}, "method": {"name": "r²SCAN on a slab", "program": "dft", "known_error": "In our r²SCAN tests, work functions were 0.2 eV too low on average and up to 0.7 (37 faces of 16 crystals), and five elements' mean surface energies within 21% of measurement; compounds' are untested."}, "notes": ["The surface stress is rough: in our test on one face of a metal, it went from 0.8 to 1.9 N/m with the mesh and the thickness.", "The cut isn't flat, but goes round some atoms.", "The cut breaks 27.6 Sr–Al (3.32 to 3.96 Å), 8.3 Sr–Sr (3.58 to 3.83 Å) and 5.5 Al–Al (2.87 Å) bonds per nm², for the two new faces together.", "The slab is bare and stoichiometric. A learned potential (PET-OMat) chose its cut and starting positions, from which r²SCAN relaxed it. A reconstruction may have been missed, and no other thickness was tried."], "structure": {"cell": {"a": 5.861, "c": 35.612}, "sites": [["Sr", "3a", 0, 0, 0], ["Sr", "6c", 0, 0, 0.1832], ["Sr", "6c", 0, 0, 0.283], ["Al", "3b", 0, 0, 0.5], ["Al", "6c", 0, 0, 0.3764], ["Al", "18h", 0.1632, 0.8368, 0.1011]], "relaxed_in": "r²SCAN", "starting_structure": "a measured one from the Crystallography Open Database", "slab": {"atoms": 42, "thickness_A": 14.6, "surface_cell": {"a": 5.86, "b": 12.34, "gamma": 90.0}}}, "values": {"surface_energy_J_per_m2": 0.79, "work_function_eV": 2.45, "tensile_surface_stress_averaged_over_directions_N_per_m": 1.2, "outer_atoms_move_out_from_slab_middle_A": {"Sr": 0.02}}, "ground_state": {"method": "r²SCAN", "program": "dft", "energy_above_hull_meV_per_atom": 0, "magnetic_order": "none"}, "notes_on_the_results": {"notes": ["Another cut of this face gives 0.88 J/m²."]}, "run_times": {"this_property": ["The learned potential PET-OMat, first guess at the structure, which DFT may not use (14 atoms): 13 s on 4 vCPUs (AMD EPYC).", "The learned potential PET-OMat, screening and relaxations of candidate slabs, 3 runs (at most 112 atoms): from 2.6 min (1 face) to 7.9 min (12 faces) on 16 vCPUs (AMD EPYC), summing to 13 min.", "r²SCAN relaxation in a fixed cell (14 atoms, 49 k-points, cell with vacuum, 4 steps): 38 s on 4 vCPUs (Intel Xeon 6975P-C).", "r²SCAN relaxation in a fixed cell (28 atoms, 28 k-points, cell with vacuum, 5 steps): 3 s on one H100 GPU.", "r²SCAN relaxation in a fixed cell, 4 runs (cell with vacuum): from 40 s (42 atoms, 21 k-points, 5 steps) to 91 s (42 atoms, 21 k-points, 6 steps) on 16 vCPUs, summing to 4.9 min.", "r²SCAN single point, 3 runs: from 16 s (14 atoms, 100 k-points, cell with vacuum) to 2.7 min (28 atoms, 60 k-points, cell with vacuum) on 4 vCPUs (Intel Xeon 6975P-C), summing to 3.9 min.", "r²SCAN single point, 8 runs: from 24 s (14 atoms, 650 k-points) to 3.3 min (84 atoms, 25 k-points, cell with vacuum) on 16 vCPUs, summing to 7.8 min.", "Together these used 7.2 vCPU-hours and 3 s of an H100.", "These runs were for 6 cuts of its faces together."]}}